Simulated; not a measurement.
{"formula": "Na2UMoO6", "space_group": "P2_1/c", "property": "electric field gradients and quadrupole couplings", "method": {"name": "r²SCAN+U (U = 1 eV on uranium and 2.7 eV on Mo)", "program": "dft", "known_error": "In our tests on 74 crystals, none a known magnet or with a U, 83 quadrupole couplings lay typically 10% from the measured ones, but small ones can be far off, and in four salts with nearly degenerate d orbitals Fe's Mössbauer splittings were mostly 1.6 to 3 times too large."}, "notes": ["The gradients are for atoms at rest. Vzz is the tensor's principal value of largest size. A coupling is the size of eQVzz/h, for the isotope's tabulated quadrupole moment Q (Stone, IAEA, INDC(NDS)-0833, 2021). A site's number counts its element's sites in the structure's order.", "Spin–orbit coupling is left out, which can move the gradients at and beside U. In our tests it moved some heavy elements' by next to nothing, and Bi's in Bi₂Se₃ by over half.", "The gradients are those of the magnetic state, whose order, uneven filling of the orbitals or slight distortion can give a site a gradient or an asymmetry that the structure's symmetry forbids. Where it makes a site's atoms differ, the largest is given. An NQR line leaves out the hyperfine field of that order, which would split it.", "The remaining notes are on the crystal's structure and ground state.", "The gap in r²SCAN+U may be too narrow, but a U on Mo or W can also open a gap in a crystal that is really a metal.", "r²SCAN+U can choose the wrong magnetic order, or give one to a crystal that really has none."], "caution": "Some of these results are doubtful; see the notes after them.", "values": {"sites": {"Na": {"Vzz_1e21_V_per_m2": -0.65, "asymmetry": 0.41, "Vzz_axis": "at 46° to its shortest bond (to O)", "isotope": "23Na", "quadrupole_coupling_size_MHz": 1.62, "highest_NQR_line_MHz": 0.833}, "U": {"Vzz_1e21_V_per_m2": null}, "Mo": {"Vzz_1e21_V_per_m2": -6.52, "asymmetry": 0.17, "isotope": "95Mo", "quadrupole_coupling_size_MHz": 3.47, "highest_NQR_line_MHz": 1.03}, "O1": {"Vzz_1e21_V_per_m2": 3.87, "asymmetry": 0.09, "isotope": "17O", "quadrupole_coupling_size_MHz": 2.4, "highest_NQR_line_MHz": 0.718}, "O2": {"Vzz_1e21_V_per_m2": 2.97, "asymmetry": 0.83, "isotope": "17O", "quadrupole_coupling_size_MHz": 1.84, "highest_NQR_line_MHz": 0.5}, "O3": {"Vzz_1e21_V_per_m2": 2.86, "asymmetry": 0.32, "isotope": "17O", "quadrupole_coupling_size_MHz": 1.77, "highest_NQR_line_MHz": 0.522}}}, "structure": {"cell": {"a": 5.595, "b": 5.681, "c": 9.727, "beta": 124.94}, "sites": [["Na", "4e", 0.2425, 0.0348, 0.7499], ["U", "2a", 0, 0, 0], ["Mo", "2d", 0.5, 0, 0.5], ["O", "4e", 0.154, 0.2095, 0.4542], ["O", "4e", 0.2577, 0.7132, 0.4538], ["O", "4e", 0.3439, 0.0258, 0.2574]], "relaxed_in": "r²SCAN+U (U = 1 eV on uranium and 2.7 eV on Mo)", "starting_structure": "a calculated one from the Alexandria database"}, "ground_state": {"method": "r²SCAN+U", "program": "dft", "energy_above_hull_meV_per_atom": 81, "magnetic_order": "ferromagnetic"}, "notes_on_the_results": {"notes": ["In 10²¹ V/m², Vzz comes out as −14.4 (asymmetry 0.66) at U. That isn't given as a value, since the f shell may be partly filled, and this calculation can't be relied on for which of its orbitals are filled.", "Where the asymmetry is near 1, Vzz's sign and axis say little.", "The remaining notes are on the crystal's structure and ground state.", "The gap depends on the magnetic order: on the k-points of the final runs in r²SCAN+U, an order with opposed spins at +3.1 meV per Mo has a gap about 0.5 eV wider than the given order's.", "The electrons with a U may settle in several states, and this is the lowest that a search found in this cell."]}, "run_times": {"this_property": ["r²SCAN+U single point with electric field gradients (20 atoms, 192 k-points, spin-polarised): 54 s on 16 vCPUs (Intel Xeon)."]}}